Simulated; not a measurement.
{"material": "amorphous Si₅₃Al₄₇ oxynitride with 22% N", "nominal_atomic_percent": {"Al": 18.15, "N": 13.51, "O": 47.89, "Si": 20.46}, "how_its_cells_were_made": "The learned potential PET-MAD-S 1.6 cooled 6 melts of about 101 atoms (starting temperature 3700 to 4200 K) at 82 to 92 K/ps, with its pressure corrected to DFT's, to 45% of their starting temperature, and then to 300 K in a few ps. VASP, in r²SCAN+rVV10 without spin, then relaxed each glass's atoms and volume at 0 K. Springs kept the hot anions from pairing. So fast a quench leaves more disorder than a real glass has, and the composition may really crystallise or unmix.", "cells": 6, "density": {"method": "The volume that VASP's r²SCAN+rVV10 gave after the learned potential's quench.", "known_error": "It was 4% from the measured density (root mean square) in 45 oxide glasses and dense films.", "g_per_cm3": 2.83}, "thermal_conductivity": {"method": "Calculated by the harmonic theory of Allen and Feldman, in r²SCAN+rVV10 without spin, by our plane-wave PAW DFT code. That relaxed each cell's atoms again at its volume, to 0.003 eV/Å, and found its force constants by perturbation theory, at 500 eV and Γ. They were interpolated to 4×4×4 wavevectors, with the long-ranged forces of the Born charges. A mode's diffusivity sums its couplings to the others by the heat flux, and we gave that sum's delta function a Gaussian's standard deviation of 1.5 to 1.6 meV, which is four spacings of the lower half of the modes. The modes have Bose–Einstein statistics, and the structure is frozen at every temperature. Anharmonicity, the long free paths of sound waves, any electrons' heat and a film's interfaces are left out.", "known_error": "It usually reads low, and it failed its check on films. For about 55 bulk oxide glasses at room temperature, it gave a median 0.8 of the measured value, and 0.65 to 1.1 for eight in ten. About a quarter of those were measured as diffusivities, which we multiplied by our own heat capacities. For 19 oxide and nitride films the median was 0.8 too, but that range was 0.5 to 1.6, and it predicted the changes between one laboratory's films no better than assuming none. In–Zn and In–Ga–Zn oxides read 0.45 to 0.75, and no oxide of Hf or Zr could be checked. Other temperatures are nearly unchecked, and the cold values can be much lower still, as Si₃N₄'s was at 100 K.", "numerical_tests": "In tests on three to fourteen oxide cells each, other k-points, a higher cutoff or HSE06 moved the value at 300 K by under 2%. Twice the atoms moved Al₂O₃'s by 2%, and SiO₂'s by −1 ± 8%. VASP's force constants, with our own sum, agreed within 3% in two cells.", "cautions": ["Some of these results are doubtful; see the notes after them."], "at_300_k_w_per_m_k": 1.18, "its_standard_error_over_the_cells": 0.03, "by_cell_at_300_k_w_per_m_k": {"1": 1.09, "2": 1.15, "3": 1.12, "4": 1.22, "5": 1.24, "6": 1.26}, "thermal_diffusivity_at_300_k_mm2_per_s": 0.557, "by_temperature_w_per_m_k": {"100 K": 0.492, "150 K": 0.748, "200 K": 0.937, "250 K": 1.08, "300 K": 1.18, "400 K": 1.32, "500 K": 1.4, "600 K": 1.45}, "notes_on_the_results": {"cautions": ["In cell 5, some interpolated modes away from Γ are imaginary, and are left out.", "In cell 4, halving or doubling the Gaussian changes the value at 100 K by 13%."]}}, "minimum_thermal_conductivity": {"method": "Cahill and Pohl's formula, for comparison, with the speeds of sound from Voigt's averages of VASP's r²SCAN+rVV10 elastic constants. For those a learned potential proposed how the ions follow a strain.", "known_error": "For about 75 oxides and nitrides, the value at 300 K was a median 1.0 times the measured one, and 0.7 to 1.6 for eight in ten. Such cells' Young's moduli average about a fifth under the measured ones, so the speeds are probably a tenth low.", "longitudinal_and_transverse_speeds_km_per_s": [7.49, 4.22], "at_300_k_w_per_m_k": 1.3, "at_high_temperature_w_per_m_k": 1.7}, "thermodynamics": {"method": "Our harmonic sums over the same r²SCAN+rVV10 modes of our DFT code, at constant volume.", "known_error": "They weren't checked against measurements. They leave out anharmonicity, expansion, the glass transition and the configurational entropy.", "heat_capacity_j_per_g_k": {"100 K": 0.227, "150 K": 0.389, "200 K": 0.531, "250 K": 0.65, "300 K": 0.749, "400 K": 0.893, "500 K": 0.987, "600 K": 1.05}, "vibrational_entropy_at_300_k_j_per_k_and_mole_of_atoms": 12.9, "zero_point_energy_mev_per_atom": 100.0}, "vibrations": {"method": "Our sums over the same harmonic r²SCAN+rVV10 modes and Allen–Feldman diffusivities of our DFT code, with the cells pooled. A participation ratio is 1 where all atoms share a mode's energy equally.", "known_error": "They weren't checked against measurements. In four cells of various glasses, VASP's wavenumbers agreed within about 5 cm⁻¹ (root mean square). So small a cell describes the lowest band poorly, and overstates a localised mode's participation ratio.", "columns": ["per cent of the modes", "their mean diffusivity in mm²/s", "per cent of the conductivity at 300 K", "their mean participation ratio at Γ", "per cent of the infrared intensity at Γ, by the Born charges of every cell"], "by_wavenumber_per_cm": {"0 to 100": [2.8, 1.259, 10.4, 0.35, 0.3], "100 to 200": [10.9, 0.768, 23.6, 0.48, 1.1], "200 to 300": [13.5, 0.66, 23.5, 0.46, 2.8], "300 to 400": [13.8, 0.553, 18.0, 0.48, 5.9], "400 to 500": [10.9, 0.446, 10.0, 0.47, 8.1], "500 to 600": [9.1, 0.373, 5.8, 0.39, 8.5], "600 to 700": [8.7, 0.317, 3.9, 0.34, 10.3], "700 to 800": [8.3, 0.246, 2.3, 0.27, 13.2], "800 to 900": [6.1, 0.198, 1.1, 0.19, 14.2], "900 to 1000": [5.1, 0.171, 0.6, 0.12, 11.6], "1000 to 1100": [6.2, 0.198, 0.6, 0.13, 14.6], "1100 to 1200": [3.9, 0.232, 0.3, 0.09, 7.3], "1200 to 1300": [0.8, 0.17, 0.0, 0.05, 1.8], "1400 to 1500": [0.1, 0.057, 0.0, 0.02, 0.2]}}, "dielectric_response": {"method": "Perturbation theory in r²SCAN+rVV10 by our DFT code, on a shifted 2×2×2 mesh, with the ions' part from the harmonic modes at Γ. One soft mode can dominate that part in a cell, so these are medians over every cell.", "known_error": "These weren't themselves checked against measurements. In 356 oxide cells both constants were a median 2% above those of a method in VASP, whose static constant erred by about 25% against measured oxides. That one was 1.6 to 1.8 times too high for five of nine films with much La or Zr, and only 0.4 to 0.6 of the four highest measured constants, those of Nb₂O₅, SrTa₂O₆, LaLuO₃ and a bismuth borate.", "electronic_dielectric_constant": 2.86, "static_dielectric_constant": 7.3, "mean_born_charges_e": {"Al": 2.77, "N": -2.12, "O": -1.81, "Si": 3.19}}, "run_times": ["r²SCAN+rVV10 relaxation, perturbation theory with a field and Allen–Feldman sums in our DFT code, 6 runs (101 atoms): 304 to 409 s each on 16 vCPUs (AMD EPYC)."]}